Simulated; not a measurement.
{"material": "IrSi on InAlP₂(001)", "family": "semiconductors under one contact", "design": {"semiconductor": "InAlP2", "face": "(001)", "contact": "IrSi"}, "name": "IrSi on InAlP₂(001)", "semiconductor": "InAlP2", "semiconductor_face": "(001)", "contact": "IrSi", "contact_structure": "MnP type", "contact_space_group": "Pnma", "spin": "none, so any magnetic order is left out", "terminating_element": null, "segregated_element": null, "method": "Periodic cells of alternating semiconductor and contact, each with two interfaces and its own orientation of the contact, which takes the strain. The learned potential PET-MAD chose each cell's endings and arrangement. Our DFT code then relaxed all but the semiconductor's middle in r²SCAN (PAW, 480 eV). A barrier joins r²SCAN's Fermi level to the bulk's HSE06 band edges through the electrostatic potential in that middle, with spin–orbit coupling in the valence edge. It and the interface energy are means of the cell's two interfaces. The interface energy is against the bulk semiconductor and the strained contact, whose strain energy is the learned potential's, at the chemical potentials given, which are in the middle of any range that is left free, and against the pure element for any added atoms. That with no reservoir has each cell at the potentials that favour it least, of those that the two crystals allow with the difference between the two mixed elements held as given. A relaxation has settled once its forces are under 0.12 eV/Å and the next step promises under 0.03 eV, or once they are under 0.35 eV/Å and two steps have gained under 0.03 eV.", "check_against_measurements": {"summary": "The calculated electron barriers were compared with 84 published values, for cleanly laid metals and a few silicides on 16 semiconductors, and their difference between two semiconductors under one contact was 0.42 eV off (root mean square), or 0.38 eV without two partly finished cases. Diamond, SiC, GaN and ZnO were then set aside, as their barriers had been 0.6 to 1.2 eV off in separate checks of changing the contact, and on the other eleven it was 0.30 eV off, against 0.58 eV for predicting none, with barriers that were 0.16 eV too low on average, and nearly 0.4 eV on ZnS, ZnTe and CdTe. The difference between two contacts on one III–V crystal was worse than predicting none, and so was that between two nitrides or other such compounds on Si or Ge. On Ge, counting a later comparison, six of the seven contacts that were calculated under 0.35 eV measure 0.49 to 0.60. The ordered alloys, InAs, GaSb, AlSb, AlP, BP, BAs, BeTe, CdSe, the polar faces of CdS, compound contacts on any of these but Si and Ge, hole barriers, interface energies and the effect of changing the face are unchecked.", "properties": {"electron barrier": {"bar": "missed, with an error in a change of 0.42 eV, against a bar of 0.40 and 1.50 for predicting no change, once two partly finished cases are counted", "least_change_taken_as_resolved": "0.45 eV"}}, "failed": {"a barrier's change between two contacts on one III–V crystal": "an error in a change of 0.22 eV, against a bar of 0.40 and 0.17 for predicting no change", "a barrier's change between two nitrides or other such compounds on Si or Ge": "an error in a change of 0.36 eV, against a bar of 0.40 and 0.26 for predicting no change"}}, "notes": ["every interface is clean and at 0 K; the search lets the outer 3 to 4 Å of each crystal mix, which for a reactive metal can take up most or all of the contact, as that may be only 11 Å thick", "the search is short and can miss the lowest arrangement, and the barriers have no image lowering or band bending", "the k-mesh is shifted to leave out the zone's centre, so states at a band's very edge aren't sampled; a negative barrier means that the Fermi level lies in the band, and its size is rough", "VASP supplied the band edges' small steps from the k-mesh to the true extrema, and the spin–orbit shift", "the two mixed elements' chemical potentials differ as the energies of formation of InP and AlP do, or as nearly as the contact allows", "InAlP₂ is an ordered crystal, which stands for the alloy with equal parts"], "caution": "Some of these results are doubtful; see the notes after them.", "electron_barrier_eV": 1.19, "hole_barrier_eV": 1.04, "hse06_band_gap_eV": 2.23, "interface_energy_J_per_m2": 1.26, "interface_energy_with_no_reservoir_J_per_m2": 1.72, "values_are": "means over the cells", "cells_without_a_result": 0, "barrier_standard_error_eV": 0.08, "barrier_standard_error_is": "from the 0.14 eV by which such a contact's cells usually scatter", "chemical_potentials_against_the_elements_eV": {"In": -0.36, "Al": -1.1, "P": -0.36, "Ir": -0.73, "Si": -0.73}, "cells": [{"contact_face": "(110)", "contact_strains_percent": [1.2, -1.3], "area_angstrom2": 80.5, "formula": "Al20In20Ir39P44Si38", "electron_barrier_eV": 1.2, "hole_barrier_eV": 1.04, "interface_energy_J_per_m2": 1.15, "k_mesh": [4, 4, 1], "largest_force_eV_per_angstrom": 0.112, "relaxation_settled": true, "thickest_mixed_layer_angstrom": 0.0, "contact_atoms": 77, "contact_atoms_over_3.6_angstrom_from_the_semiconductors": 47, "structure_from_the_learned_potential": {"lattice_angstrom": [[4.012, 8.024, 0.0], [-8.024, 4.012, 0.0], [5.283, 1.972, 37.585]], "species": ["Ir", "Ir", "Ir", "Ir", "Si", "Si", "Si", "Si", "Ir", "Ir", "Ir", "Ir", "Si", "Si", "Si", "Si", "Ir", "Ir", "Ir", "P", "P", "P", "P", "In", "In", "In", "In", "In", "P", "P", "P", "P", "P", "Al", "Al", "Al", "Al", "Al", "P", "P", "P", "P", "P", "In", "In", "In", "In", "In", "P", "P", "P", "P", "P", "Al", "Al", "Al", "Al", "Al", "P", "P", "P", "P", "P", "In", "In", "In", "In", "In", "P", "P", "P", "P", "P", "Al", "Al", "Al", "Al", "Al", "P", "P", "P", "P", "P", "In", "In", "In", "In", "In", "P", "P", "P", "P", "P", "Al", "Al", "Al", "Al", "Al", "P", "P", "P", "P", "P", "Ir", "Si", "Si", "Ir", "Ir", "Ir", "Si", "Si", "Si", "Si", "Ir", "Ir", "Ir", "Ir", "Si", "Si", "Si", "Si", "Ir", "Ir", "Ir", "Ir", "Si", "Si", "Si", "Si", "Ir", "Ir", "Ir", "Ir", "Si", "Si", "Si", "Si", "Ir", "Ir", "Ir", "Ir", "Si", "Si", "Si", "Si", "Ir", "Ir", "Ir", "Ir", "Si", "Si", "Si", "Si", "Ir", "Ir", "Ir", "Ir", "Si", "Si", "Si", "Si"], "cartesian_positions_angstrom": [[-2.252, 7.521, -14.99], [-0.271, 1.57, -14.956], [-4.268, 3.518, -14.918], [1.688, 5.486, -14.781], [-2.372, 5.074, -14.533], [-4.433, 11.043, -14.449], [-2.393, 2.344, -14.025], [-4.323, 8.452, -14.027], [-4.489, 6.052, -13.734], [-2.445, 9.898, -13.491], [1.52, 8.058, -13.499], [-0.635, 3.925, -13.375], [-0.782, 8.213, -13.172], [-6.854, 6.158, -13.044], [0.595, 5.856, -12.618], [-4.411, 3.999, -12.564], [-7.814, 4.104, -12.444], [-1.898, 6.303, -12.354], [-5.78, 8.077, -12.11], [-3.181, 8.282, -11.769], [-2.24, 3.937, -11.671], [2.306, 8.15, -11.289], [-6.049, 3.904, -11.049], [2.049, 5.838, -10.026], [-5.948, 6.359, -10.014], [-1.996, 2.143, -9.788], [-1.935, 6.076, -9.741], [-2.135, 9.766, -9.743], [0.082, 2.075, -8.331], [-4.021, 6.058, -8.307], [0.112, 6.002, -8.293], [-0.026, 9.982, -8.287], [-4.13, 10.011, -8.227], [0.005, 0.038, -7.039], [-4.048, 4.021, -7.028], [0.004, 4.017, -6.977], [0.051, 7.999, -6.979], [-4.018, 8.022, -6.949], [-6.031, 4.015, -5.711], [1.999, 4.004, -5.667], [2.042, 8.034, -5.69], [-2.031, 4.012, -5.717], [-1.978, 8.02, -5.698], [-2.006, 10.03, -4.14], [-6.018, 6.018, -4.14], [2.006, 6.018, -4.14], [-2.006, 2.006, -4.14], [-2.006, 6.018, -4.14], [0.0, 10.03, -2.588], [-4.012, 6.018, -2.588], [-4.012, 10.03, -2.588], [0.0, 2.006, -2.588], [0.0, 6.018, -2.588], [-4.012, 4.012, -1.294], [-4.012, 8.024, -1.294], [0.0, 0.0, -1.294], [0.0, 4.012, -1.294], [0.0, 8.024, -1.294], [-6.018, 4.012, 0.0], [2.006, 4.012, 0.0], [2.006, 8.024, 0.0], [-2.006, 4.012, 0.0], [-2.006, 8.024, 0.0], [-2.006, 10.03, 1.552], [-6.018, 6.018, 1.552], [2.006, 6.018, 1.552], [-2.006, 2.006, 1.552], [-2.006, 6.018, 1.552], [0.0, 10.03, 3.104], [-4.012, 6.018, 3.104], [-4.012, 10.03, 3.104], [0.0, 2.006, 3.104], [0.0, 6.018, 3.104], [-4.012, 4.012, 4.398], [-4.012, 8.024, 4.398], [0.0, 0.0, 4.398], [0.0, 4.012, 4.398], [0.0, 8.024, 4.398], [-6.013, 4.01, 5.678], [1.99, 4.008, 5.734], [1.983, 8.033, 5.661], [-1.993, 3.969, 5.696], [-1.983, 8.028, 5.697], [-1.911, 5.999, 7.214], [1.884, 6.071, 7.244], [-1.882, 10.047, 7.251], [-2.05, 1.955, 7.275], [-6.1, 5.977, 7.278], [-4.011, 10.126, 8.591], [-3.952, 5.836, 8.655], [-0.101, 2.013, 8.857], [0.048, 9.991, 8.957], [-0.035, 6.096, 8.957], [-4.185, 7.99, 9.54], [-7.908, 3.968, 10.081], [-0.284, 4.041, 10.244], [-3.674, 4.015, 10.256], [-0.21, 8.065, 10.455], [-6.046, 7.683, 10.881], [-2.57, 8.259, 11.191], [-5.849, 4.112, 11.313], [2.642, 7.409, 11.848], [-3.241, 6.214, 12.072], [-1.811, 4.278, 12.172], [-5.374, 9.186, 12.326], [-3.162, 2.423, 12.412], [-5.536, 6.203, 12.64], [-3.163, 10.058, 12.696], [0.658, 8.146, 12.793], [-0.121, 2.665, 13.22], [-1.684, 8.241, 13.428], [-0.208, 5.95, 13.394], [-6.248, 4.091, 13.641], [3.422, 8.319, 13.916], [1.461, 4.272, 14.169], [-2.57, 6.1, 14.262], [-0.567, 10.196, 14.271], [-2.684, 3.722, 14.642], [-4.623, 9.85, 14.704], [-4.698, 7.068, 15.032], [1.397, 9.093, 15.089], [-4.872, 4.635, 15.457], [1.222, 6.678, 15.448], [-2.813, 8.589, 15.598], [-0.753, 2.567, 15.61], [-1.142, 6.734, 16.112], [-7.284, 4.68, 16.034], [-1.631, 10.604, 16.515], [0.401, 4.583, 16.435], [-0.038, 8.674, 16.974], [-6.078, 6.656, 16.946], [-2.062, 4.674, 16.907], [-4.04, 10.644, 17.025], [-2.185, 2.182, 17.543], [-4.2, 8.151, 17.516], [-4.17, 5.492, 17.839], [1.848, 7.481, 17.846], [-4.274, 2.997, 18.44], [1.721, 5.007, 18.388], [-2.273, 7.028, 18.399], [-0.284, 1.021, 18.387], [-0.712, 5.104, 18.904], [-2.682, 11.126, 18.93], [-1.105, 8.955, 19.316], [0.9, 2.957, 19.308], [0.476, 7.046, 19.82], [-5.52, 5.072, 19.771], [-1.511, 3.063, 19.873], [-3.525, 9.048, 19.853], [2.336, 8.598, 20.295], [-3.644, 6.577, 20.316], [-3.672, 3.903, 20.746], [2.393, 5.904, 20.687], [0.259, 9.487, 21.245], [-5.745, 7.433, 21.253], [-1.77, 5.439, 21.285], [-3.737, 11.493, 21.16], [-0.147, 3.564, 21.787], [-2.171, 9.596, 21.767], [-0.625, 7.399, 22.102], [-6.569, 5.359, 22.078]]}, "structure_relaxed_in_r2scan": {"lattice_angstrom": [[4.012, 8.024, 0.0], [-8.024, 4.012, 0.0], [5.252, 2.059, 37.519]], "species": ["Ir", "Ir", "Ir", "Ir", "Si", "Si", "Si", "Si", "Ir", "Ir", "Ir", "Ir", "Si", "Si", "Si", "Si", "Ir", "Ir", "Ir", "P", "P", "P", "P", "In", "In", "In", "In", "In", "P", "P", "P", "P", "P", "Al", "Al", "Al", "Al", "Al", "P", "P", "P", "P", "P", "In", "In", "In", "In", "In", "P", "P", "P", "P", "P", "Al", "Al", "Al", "Al", "Al", "P", "P", "P", "P", "P", "In", "In", "In", "In", "In", "P", "P", "P", "P", "P", "Al", "Al", "Al", "Al", "Al", "P", "P", "P", "P", "P", "In", "In", "In", "In", "In", "P", "P", "P", "P", "P", "Al", "Al", "Al", "Al", "Al", "P", "P", "P", "P", "P", "Ir", "Si", "Si", "Ir", "Ir", "Ir", "Si", "Si", "Si", "Si", "Ir", "Ir", "Ir", "Ir", "Si", "Si", "Si", "Si", "Ir", "Ir", "Ir", "Ir", "Si", "Si", "Si", "Si", "Ir", "Ir", "Ir", "Ir", "Si", "Si", "Si", "Si", "Ir", "Ir", "Ir", "Ir", "Si", "Si", "Si", "Si", "Ir", "Ir", "Ir", "Ir", "Si", "Si", "Si", "Si", "Ir", "Ir", "Ir", "Ir", "Si", "Si", "Si", "Si"], "cartesian_positions_angstrom": [[-2.252, 7.547, -15.006], [-0.279, 1.546, -14.869], [-4.251, 3.548, -14.916], [1.649, 5.471, -14.71], [-2.33, 5.084, -14.55], [-4.488, 11.038, -14.405], [-2.395, 2.382, -13.978], [-4.326, 8.454, -14.032], [-4.489, 6.065, -13.696], [-2.458, 9.894, -13.473], [1.511, 8.089, -13.461], [-0.594, 3.92, -13.327], [-0.803, 8.223, -13.141], [-6.842, 6.174, -13.006], [0.573, 5.878, -12.551], [-4.38, 4.015, -12.558], [-7.815, 4.113, -12.425], [-1.903, 6.317, -12.358], [-5.773, 8.113, -12.096], [-3.233, 8.296, -11.737], [-2.24, 3.919, -11.653], [2.296, 8.193, -11.275], [-6.02, 3.858, -11.06], [2.045, 5.87, -10.007], [-5.955, 6.354, -10.025], [-1.992, 2.168, -9.751], [-1.922, 6.036, -9.746], [-2.162, 9.749, -9.748], [0.09, 2.078, -8.334], [-4.023, 6.045, -8.326], [0.108, 6.005, -8.281], [-0.046, 9.966, -8.302], [-4.132, 10.009, -8.226], [-0.0, 0.04, -7.036], [-4.057, 4.009, -7.035], [0.005, 4.015, -6.97], [0.04, 7.999, -6.97], [-4.02, 8.009, -6.957], [-6.035, 4.015, -5.709], [2.001, 4.004, -5.665], [2.035, 8.034, -5.687], [-2.037, 4.009, -5.72], [-1.989, 8.02, -5.695], [-2.006, 10.03, -4.14], [-6.018, 6.018, -4.14], [2.006, 6.018, -4.14], [-2.006, 2.006, -4.14], [-2.006, 6.018, -4.14], [0.0, 10.03, -2.588], [-4.012, 6.018, -2.588], [-4.012, 10.03, -2.588], [0.0, 2.006, -2.588], [0.0, 6.018, -2.588], [-4.012, 4.012, -1.294], [-4.012, 8.024, -1.294], [0.0, 0.0, -1.294], [0.0, 4.012, -1.294], [0.0, 8.024, -1.294], [-6.018, 4.012, 0.0], [2.006, 4.012, 0.0], [2.006, 8.024, 0.0], [-2.006, 4.012, 0.0], [-2.006, 8.024, 0.0], [-2.006, 10.03, 1.552], [-6.018, 6.018, 1.552], [2.006, 6.018, 1.552], [-2.006, 2.006, 1.552], [-2.006, 6.018, 1.552], [0.0, 10.03, 3.104], [-4.012, 6.018, 3.104], [-4.012, 10.03, 3.104], [0.0, 2.006, 3.104], [0.0, 6.018, 3.104], [-4.012, 4.012, 4.398], [-4.012, 8.024, 4.398], [0.0, 0.0, 4.398], [0.0, 4.012, 4.398], [0.0, 8.024, 4.398], [-6.01, 4.009, 5.679], [1.996, 4.024, 5.732], [1.983, 8.029, 5.664], [-2.0, 3.981, 5.697], [-1.986, 8.04, 5.697], [-1.911, 6.012, 7.212], [1.893, 6.076, 7.26], [-1.876, 10.051, 7.257], [-2.077, 1.958, 7.262], [-6.073, 5.99, 7.252], [-3.998, 10.153, 8.616], [-3.95, 5.846, 8.675], [-0.093, 2.052, 8.791], [0.038, 9.986, 8.986], [-0.041, 6.106, 8.953], [-4.131, 8.014, 9.556], [-7.854, 4.058, 10.023], [-0.308, 4.043, 10.207], [-3.678, 4.013, 10.28], [-0.18, 8.036, 10.485], [-6.074, 7.749, 10.778], [-2.534, 8.262, 11.261], [-5.851, 4.223, 11.315], [2.883, 7.5, 11.904], [-3.202, 6.183, 12.096], [-1.816, 4.216, 12.149], [-5.342, 8.756, 12.529], [-3.112, 2.316, 12.384], [-5.499, 6.299, 12.59], [-3.397, 10.054, 12.707], [0.821, 7.996, 12.812], [-0.086, 2.593, 13.245], [-1.563, 8.09, 13.417], [-0.145, 5.788, 13.364], [-6.219, 4.101, 13.592], [3.447, 8.294, 14.014], [1.376, 4.175, 14.378], [-2.51, 6.034, 14.28], [-0.558, 10.117, 14.178], [-2.677, 3.659, 14.625], [-4.672, 9.825, 14.764], [-4.609, 7.04, 15.04], [1.375, 9.07, 15.151], [-4.821, 4.614, 15.394], [1.243, 6.674, 15.551], [-2.788, 8.613, 15.517], [-0.775, 2.532, 15.657], [-1.155, 6.748, 16.139], [-7.21, 4.684, 16.023], [-1.59, 10.628, 16.504], [0.284, 4.576, 16.496], [-0.075, 8.678, 17.027], [-6.079, 6.685, 16.878], [-2.132, 4.69, 16.879], [-4.023, 10.682, 16.994], [-2.215, 2.208, 17.56], [-4.197, 8.191, 17.463], [-4.189, 5.536, 17.839], [1.864, 7.536, 17.875], [-4.245, 3.032, 18.5], [1.706, 5.075, 18.315], [-2.292, 7.069, 18.377], [-0.282, 1.07, 18.365], [-0.773, 5.138, 18.908], [-2.655, 11.172, 18.88], [-1.17, 9.006, 19.319], [0.888, 3.031, 19.286], [0.423, 7.099, 19.808], [-5.549, 5.138, 19.748], [-1.533, 3.088, 19.919], [-3.57, 9.115, 19.779], [2.268, 8.667, 20.259], [-3.652, 6.638, 20.305], [-3.701, 3.992, 20.755], [2.383, 5.99, 20.634], [0.199, 9.569, 21.219], [-5.741, 7.517, 21.226], [-1.78, 5.484, 21.325], [-3.751, 11.612, 21.035], [-0.11, 3.662, 21.736], [-2.259, 9.667, 21.735], [-0.678, 7.492, 22.098], [-6.6, 5.449, 22.044]]}}, {"contact_face": "(100)", "contact_strains_percent": [1.2, -2.5], "area_angstrom2": 80.5, "formula": "Al20In21Ir40P45Si33", "electron_barrier_eV": 1.29, "hole_barrier_eV": 0.94, "interface_energy_J_per_m2": 1.24, "rough_electron_barriers_at_the_semiconductors_upper_and_lower_faces_from_the_field_in_its_middle_eV": [1.38, 1.21], "k_mesh": [4, 4, 1], "largest_force_eV_per_angstrom": 0.048, "relaxation_settled": true, "thickest_mixed_layer_angstrom": 0.0, "contact_atoms": 73, "contact_atoms_over_3.6_angstrom_from_the_semiconductors": 46, "structure_from_the_learned_potential": {"lattice_angstrom": [[4.012, 8.024, 0.0], [-8.024, 4.012, 0.0], [0.453, 4.23, 37.283]], "species": ["Si", "Si", "Si", "Si", "Si", "Si", "Si", "Si", "Ir", "Ir", "Ir", "Ir", "Ir", "Ir", "Ir", "Ir", "Si", "P", "P", "P", "In", "P", "P", "In", "In", "In", "In", "In", "P", "P", "P", "P", "P", "Al", "Al", "Al", "Al", "Al", "P", "P", "P", "P", "P", "In", "In", "In", "In", "In", "P", "P", "P", "P", "P", "Al", "Al", "Al", "Al", "Al", "P", "P", "P", "P", "P", "In", "In", "In", "In", "In", "P", "P", "P", "P", "P", "Al", "Al", "Al", "Al", "Al", "P", "P", "P", "P", "P", "In", "In", "In", "In", "In", "P", "P", "P", "P", "P", "Al", "Al", "Al", "Al", "P", "P", "P", "Al", "P", "P", "Ir", "Ir", "Ir", "Ir", "Ir", "Ir", "Ir", "Ir", "Si", "Si", "Si", "Si", "Si", "Si", "Si", "Si", "Ir", "Ir", "Ir", "Ir", "Ir", "Ir", "Ir", "Ir", "Si", "Si", "Si", "Si", "Si", "Si", "Si", "Si", "Ir", "Ir", "Ir", "Ir", "Ir", "Ir", "Ir", "Ir", "Si", "Si", "Si", "Si", "Si", "Si", "Si", "Si", "Ir", "Ir", "Ir", "Ir", "Ir", "Ir", "Ir", "Ir"], "cartesian_positions_angstrom": [[-4.956, 6.929, -15.317], [-1.981, 7.819, -15.278], [1.119, 8.81, -15.27], [0.117, 1.944, -15.24], [0.599, 5.267, -14.43], [-4.279, 10.559, -14.465], [-2.741, 4.411, -14.416], [-5.429, 3.573, -14.373], [-6.182, 5.82, -13.58], [-3.265, 6.619, -13.563], [-3.565, 2.246, -13.512], [-5.26, 8.625, -13.489], [-2.335, 9.457, -13.497], [-1.012, 0.613, -13.478], [-0.765, 3.495, -13.382], [-0.273, 7.327, -13.371], [1.88, 6.732, -12.584], [-1.475, 5.6, -12.436], [1.288, 3.447, -12.022], [-1.852, 2.051, -11.922], [-6.952, 3.783, -11.943], [-0.722, 9.048, -11.855], [-3.634, 8.144, -11.861], [1.965, 6.163, -10.01], [-6.033, 5.849, -9.958], [-1.944, 5.386, -9.876], [-1.933, 10.227, -9.769], [-2.023, 2.61, -9.501], [-3.984, 6.024, -8.413], [-4.063, 10.009, -8.358], [0.03, 6.027, -8.337], [0.066, 1.978, -8.25], [-4.034, 2.03, -8.136], [-4.025, 8.01, -7.063], [0.073, 4.027, -6.996], [-4.028, 12.001, -6.993], [-0.018, 7.987, -6.973], [-4.03, 4.082, -6.955], [-6.038, 4.017, -5.679], [2.048, 4.011, -5.69], [1.997, 8.015, -5.694], [-1.973, 4.029, -5.716], [-2.038, 8.01, -5.717], [-2.006, 10.03, -4.14], [-6.018, 6.018, -4.14], [2.006, 6.018, -4.14], [-2.006, 2.006, -4.14], [-2.006, 6.018, -4.14], [0.0, 10.03, -2.588], [-4.012, 6.018, -2.588], [-4.012, 10.03, -2.588], [0.0, 2.006, -2.588], [0.0, 6.018, -2.588], [-4.012, 4.012, -1.294], [-4.012, 8.024, -1.294], [0.0, 0.0, -1.294], [0.0, 4.012, -1.294], [0.0, 8.024, -1.294], [-6.018, 4.012, 0.0], [2.006, 4.012, 0.0], [2.006, 8.024, 0.0], [-2.006, 4.012, 0.0], [-2.006, 8.024, 0.0], [-2.006, 10.03, 1.552], [-6.018, 6.018, 1.552], [2.006, 6.018, 1.552], [-2.006, 2.006, 1.552], [-2.006, 6.018, 1.552], [0.0, 10.03, 3.104], [-4.012, 6.018, 3.104], [-4.012, 10.03, 3.104], [0.0, 2.006, 3.104], [0.0, 6.018, 3.104], [-4.012, 4.012, 4.398], [-4.012, 8.024, 4.398], [0.0, 0.0, 4.398], [0.0, 4.012, 4.398], [0.0, 8.024, 4.398], [-6.038, 4.047, 5.722], [1.974, 4.047, 5.718], [2.03, 7.96, 5.72], [-1.984, 3.943, 5.674], [-2.003, 8.085, 5.632], [-1.902, 6.041, 7.069], [-2.025, 10.047, 7.25], [-1.87, 1.939, 7.266], [-6.169, 6.072, 7.289], [1.921, 5.995, 7.396], [-3.983, 6.031, 8.49], [0.085, 9.961, 8.712], [-0.179, 5.923, 8.847], [-3.976, 9.87, 8.88], [-0.013, 1.837, 9.05], [-3.76, 4.03, 9.697], [-0.117, 7.971, 9.972], [-3.692, 7.779, 10.008], [-3.917, 11.796, 10.322], [-2.148, 5.102, 11.002], [-5.623, 4.165, 11.054], [1.837, 7.146, 11.101], [-0.144, 2.58, 11.394], [-1.78, 8.679, 11.647], [-5.07, 7.512, 11.869], [-2.853, 6.814, 12.519], [0.187, 7.744, 12.652], [-3.687, 3.991, 12.641], [3.001, 8.497, 12.64], [-2.403, 10.72, 12.64], [-6.206, 5.639, 12.674], [2.184, 5.568, 12.719], [-0.874, 4.603, 12.745], [-1.83, 2.613, 13.519], [-0.461, 9.868, 13.619], [-3.734, 8.942, 13.638], [1.103, 3.736, 13.712], [-1.169, 6.38, 14.41], [-7.282, 4.256, 14.434], [-4.26, 5.402, 14.446], [1.798, 7.257, 14.487], [-3.16, 7.285, 15.363], [-1.228, 1.186, 15.436], [-0.14, 8.281, 15.456], [-3.478, 3.22, 15.453], [-2.512, 10.206, 15.427], [-6.292, 6.199, 15.447], [2.448, 5.143, 15.47], [-0.529, 4.214, 15.506], [3.534, 7.058, 16.481], [0.504, 6.102, 16.508], [-5.487, 4.092, 16.45], [-2.486, 5.153, 16.453], [-1.981, 8.623, 17.197], [-4.999, 7.59, 17.19], [-2.982, 1.611, 17.234], [0.006, 2.598, 17.227], [-3.027, 6.719, 18.2], [-6.024, 5.698, 18.216], [-0.027, 7.716, 18.253], [-1.016, 0.689, 18.225], [-2.69, 10.75, 18.209], [2.301, 5.737, 18.235], [-3.69, 3.722, 18.262], [-0.699, 4.731, 18.278], [-3.741, 8.812, 19.224], [1.302, 3.803, 19.249], [-0.731, 9.834, 19.273], [-1.72, 2.826, 19.288], [-1.226, 6.332, 20.027], [-4.231, 5.272, 20.019], [1.774, 7.366, 19.989], [-7.233, 4.317, 19.965], [-3.226, 7.17, 21.012], [-6.191, 6.198, 21.013], [-0.195, 8.234, 21.073], [-1.161, 1.237, 21.029], [-2.586, 10.128, 20.966], [2.522, 5.184, 20.983], [-3.546, 3.134, 21.091], [-0.402, 4.221, 21.032]]}, "structure_relaxed_in_r2scan": {"lattice_angstrom": [[4.012, 8.024, 0.0], [-8.024, 4.012, 0.0], [0.453, 4.21, 37.298]], "species": ["Si", "Si", "Si", "Si", "Si", "Si", "Si", "Si", "Ir", "Ir", "Ir", "Ir", "Ir", "Ir", "Ir", "Ir", "Si", "P", "P", "P", "In", "P", "P", "In", "In", "In", "In", "In", "P", "P", "P", "P", "P", "Al", "Al", "Al", "Al", "Al", "P", "P", "P", "P", "P", "In", "In", "In", "In", "In", "P", "P", "P", "P", "P", "Al", "Al", "Al", "Al", "Al", "P", "P", "P", "P", "P", "In", "In", "In", "In", "In", "P", "P", "P", "P", "P", "Al", "Al", "Al", "Al", "Al", "P", "P", "P", "P", "P", "In", "In", "In", "In", "In", "P", "P", "P", "P", "P", "Al", "Al", "Al", "Al", "P", "P", "P", "Al", "P", "P", "Ir", "Ir", "Ir", "Ir", "Ir", "Ir", "Ir", "Ir", "Si", "Si", "Si", "Si", "Si", "Si", "Si", "Si", "Ir", "Ir", "Ir", "Ir", "Ir", "Ir", "Ir", "Ir", "Si", "Si", "Si", "Si", "Si", "Si", "Si", "Si", "Ir", "Ir", "Ir", "Ir", "Ir", "Ir", "Ir", "Ir", "Si", "Si", "Si", "Si", "Si", "Si", "Si", "Si", "Ir", "Ir", "Ir", "Ir", "Ir", "Ir", "Ir", "Ir"], "cartesian_positions_angstrom": [[-4.944, 6.939, -15.328], [-1.984, 7.832, -15.285], [1.125, 8.791, -15.281], [0.12, 1.962, -15.234], [0.598, 5.274, -14.442], [-4.299, 10.545, -14.469], [-2.697, 4.386, -14.469], [-5.407, 3.542, -14.422], [-6.133, 5.789, -13.594], [-3.245, 6.577, -13.577], [-3.548, 2.215, -13.505], [-5.244, 8.603, -13.476], [-2.312, 9.462, -13.472], [-0.966, 0.588, -13.48], [-0.782, 3.455, -13.347], [-0.293, 7.289, -13.387], [1.886, 6.73, -12.555], [-1.464, 5.564, -12.418], [1.273, 3.433, -12.073], [-1.832, 1.992, -11.906], [-6.911, 3.767, -11.913], [-0.693, 9.017, -11.85], [-3.61, 8.128, -11.878], [1.984, 6.26, -9.971], [-6.072, 5.896, -9.985], [-1.95, 5.381, -9.833], [-1.953, 10.189, -9.766], [-2.013, 2.624, -9.476], [-4.027, 6.031, -8.436], [-4.059, 10.012, -8.34], [0.032, 6.032, -8.336], [0.079, 1.977, -8.235], [-4.047, 2.021, -8.148], [-4.038, 8.0, -7.054], [0.066, 4.03, -6.993], [-4.023, 12.0, -6.978], [-0.024, 7.987, -6.97], [-4.045, 4.082, -6.976], [-6.037, 4.016, -5.675], [2.037, 4.012, -5.681], [1.992, 8.018, -5.692], [-1.99, 4.03, -5.722], [-2.045, 8.012, -5.713], [-2.006, 10.03, -4.14], [-6.018, 6.018, -4.14], [2.006, 6.018, -4.14], [-2.006, 2.006, -4.14], [-2.006, 6.018, -4.14], [0.0, 10.03, -2.588], [-4.012, 6.018, -2.588], [-4.012, 10.03, -2.588], [0.0, 2.006, -2.588], [0.0, 6.018, -2.588], [-4.012, 4.012, -1.294], [-4.012, 8.024, -1.294], [0.0, 0.0, -1.294], [0.0, 4.012, -1.294], [0.0, 8.024, -1.294], [-6.018, 4.012, 0.0], [2.006, 4.012, 0.0], [2.006, 8.024, 0.0], [-2.006, 4.012, 0.0], [-2.006, 8.024, 0.0], [-2.006, 10.03, 1.552], [-6.018, 6.018, 1.552], [2.006, 6.018, 1.552], [-2.006, 2.006, 1.552], [-2.006, 6.018, 1.552], [0.0, 10.03, 3.104], [-4.012, 6.018, 3.104], [-4.012, 10.03, 3.104], [0.0, 2.006, 3.104], [0.0, 6.018, 3.104], [-4.012, 4.012, 4.398], [-4.012, 8.024, 4.398], [0.0, 0.0, 4.398], [0.0, 4.012, 4.398], [0.0, 8.024, 4.398], [-6.038, 4.058, 5.721], [1.973, 4.062, 5.718], [2.029, 7.975, 5.716], [-1.987, 3.969, 5.676], [-2.003, 8.086, 5.639], [-1.891, 6.051, 7.097], [-2.037, 10.057, 7.238], [-1.882, 1.958, 7.246], [-6.17, 6.089, 7.282], [1.902, 6.014, 7.388], [-3.991, 6.073, 8.503], [0.075, 10.001, 8.689], [-0.166, 5.955, 8.889], [-3.991, 9.918, 8.874], [-0.031, 1.907, 9.036], [-3.774, 4.068, 9.669], [-0.098, 8.026, 9.966], [-3.709, 7.837, 10.006], [-3.956, 11.869, 10.247], [-2.173, 5.088, 11.013], [-5.644, 4.129, 11.032], [1.854, 7.166, 11.085], [-0.109, 2.589, 11.389], [-1.767, 8.654, 11.656], [-5.077, 7.512, 11.852], [-2.855, 6.783, 12.543], [0.219, 7.756, 12.67], [-3.684, 3.945, 12.673], [3.036, 8.52, 12.65], [-2.37, 10.718, 12.661], [-6.201, 5.604, 12.682], [2.165, 5.573, 12.723], [-0.881, 4.562, 12.744], [-1.814, 2.599, 13.578], [-0.458, 9.852, 13.678], [-3.738, 8.934, 13.657], [1.109, 3.704, 13.718], [-1.167, 6.347, 14.411], [-7.261, 4.229, 14.458], [-4.242, 5.403, 14.463], [1.803, 7.214, 14.51], [-3.117, 7.294, 15.389], [-1.217, 1.132, 15.454], [-0.133, 8.244, 15.49], [-3.442, 3.202, 15.47], [-2.478, 10.187, 15.438], [-6.298, 6.176, 15.472], [2.404, 5.076, 15.465], [-0.528, 4.19, 15.508], [3.544, 6.998, 16.48], [0.498, 6.082, 16.525], [-5.471, 4.075, 16.447], [-2.476, 5.146, 16.467], [-1.968, 8.599, 17.219], [-4.991, 7.554, 17.192], [-2.969, 1.592, 17.256], [0.007, 2.577, 17.248], [-3.021, 6.695, 18.224], [-6.021, 5.663, 18.243], [-0.009, 7.699, 18.286], [-1.0, 0.66, 18.244], [-2.677, 10.723, 18.206], [2.299, 5.713, 18.229], [-3.675, 3.706, 18.266], [-0.689, 4.724, 18.282], [-3.739, 8.795, 19.217], [1.31, 3.781, 19.243], [-0.722, 9.816, 19.274], [-1.711, 2.82, 19.307], [-1.227, 6.326, 20.056], [-4.234, 5.244, 20.027], [1.788, 7.363, 20.001], [-7.222, 4.292, 19.967], [-3.26, 7.153, 21.026], [-6.196, 6.19, 21.041], [-0.184, 8.233, 21.095], [-1.118, 1.257, 21.046], [-2.582, 10.114, 20.955], [2.525, 5.184, 20.974], [-3.566, 3.108, 21.089], [-0.363, 4.224, 21.036]]}}, {"contact_face": "(001)", "contact_strains_percent": [4.6, 2.4], "area_angstrom2": 96.6, "formula": "Al21In25Ir60P49Si53", "electron_barrier_eV": 1.08, "hole_barrier_eV": 1.15, "interface_energy_J_per_m2": 1.39, "depth_of_the_deepest_atom_whose_bonding_differs_from_the_bulks_angstrom": 3.9, "k_mesh": [6, 2, 1], "largest_force_eV_per_angstrom": 0.098, "relaxation_settled": true, "thickest_mixed_layer_angstrom": 0.3, "contact_atoms": 113, "contact_atoms_over_3.6_angstrom_from_the_semiconductors": 74, "structure_from_the_learned_potential": {"lattice_angstrom": [[4.012, 4.012, 0.0], [-12.035, 12.035, 0.0], [-6.055, 3.005, 39.723]], "species": ["Ir", "Ir", "Ir", "Ir", "Ir", "Si", "Si", "Si", "Si", "Si", "Si", "Si", "Si", "Si", "Si", "Ir", "Ir", "Ir", "Ir", "Ir", "Ir", "Ir", "Ir", "Ir", "Ir", "P", "P", "P", "P", "P", "P", "P", "In", "In", "In", "In", "In", "In", "P", "P", "P", "P", "P", "P", "Al", "Al", "Al", "Al", "Al", "Al", "P", "P", "P", "P", "P", "P", "In", "In", "In", "In", "In", "In", "P", "P", "P", "P", "P", "P", "Al", "Al", "Al", "Al", "Al", "Al", "P", "P", "P", "P", "P", "P", "In", "In", "In", "In", "In", "In", "P", "P", "P", "P", "P", "P", "Al", "Al", "Al", "Al", "Al", "Al", "P", "P", "P", "P", "P", "P", "In", "In", "In", "In", "In", "In", "P", "P", "P", "P", "P", "In", "Al", "Al", "Si", "Al", "Si", "P", "Ir", "Ir", "Ir", "Ir", "Ir", "Ir", "Si", "Ir", "Ir", "Ir", "Ir", "Si", "Si", "Si", "Si", "Si", "Si", "Si", "Si", "Si", "Si", "Ir", "Ir", "Ir", "Ir", "Ir", "Ir", "Ir", "Ir", "Ir", "Ir", "Si", "Si", "Si", "Si", "Si", "Si", "Si", "Si", "Si", "Si", "Ir", "Ir", "Ir", "Ir", "Ir", "Ir", "Ir", "Ir", "Ir", "Ir", "Si", "Si", "Si", "Si", "Si", "Si", "Si", "Si", "Si", "Si", "Ir", "Ir", "Ir", "Ir", "Ir", "Ir", "Ir", "Ir", "Ir", "Ir", "Si", "Si", "Si", "Si", "Si", "Si", "Si", "Si", "Si", "Si", "Ir", "Ir", "Ir", "Ir", "Ir"], "cartesian_positions_angstrom": [[-0.07, 1.215, -15.754], [-4.825, 6.043, -15.713], [-7.248, 8.427, -15.689], [-2.505, 3.638, -15.698], [-9.716, 11.044, -15.588], [-3.352, 9.962, -14.926], [1.435, 5.178, -14.946], [-0.87, 7.557, -14.832], [-5.721, 12.429, -14.874], [-8.223, 14.91, -14.762], [1.076, 2.532, -14.125], [-6.076, 9.704, -14.071], [-8.324, 12.243, -13.938], [-1.308, 4.782, -14.007], [-3.491, 7.283, -13.86], [-5.906, 7.061, -13.31], [-8.473, 9.706, -13.308], [-1.22, 2.326, -13.315], [-3.805, 4.936, -13.142], [-11.182, 12.263, -13.041], [0.762, 4.471, -12.768], [-6.29, 11.55, -12.574], [-4.197, 9.47, -12.601], [-1.338, 6.668, -12.563], [-9.266, 14.32, -12.538], [-3.803, 11.858, -12.167], [0.987, 7.047, -12.051], [-1.937, 8.891, -11.998], [-9.71, 10.989, -11.847], [2.964, 4.534, -11.777], [-8.108, 12.556, -11.524], [-5.79, 8.103, -11.157], [-2.036, 5.952, -10.148], [1.935, 2.22, -10.005], [-6.041, 10.442, -9.987], [1.931, 6.07, -9.792], [-6.142, 13.721, -9.693], [-5.94, 5.992, -9.66], [0.011, 2.084, -8.324], [-0.117, 5.969, -8.306], [-8.007, 10.015, -8.316], [-4.06, 10.049, -8.308], [-3.845, 5.967, -8.291], [-8.172, 14.084, -8.24], [-3.988, 8.025, -7.022], [0.026, 7.977, -7.001], [-0.004, 0.042, -6.994], [-8.077, 12.032, -6.997], [-7.993, 8.026, -6.989], [-0.001, 4.038, -6.959], [-6.028, 12.038, -5.722], [-10.054, 12.038, -5.686], [-1.987, 8.03, -5.712], [-5.986, 8.013, -5.702], [2.01, 4.028, -5.693], [-2.003, 3.994, -5.682], [-6.018, 10.03, -4.14], [-6.018, 14.041, -4.14], [-2.006, 6.018, -4.14], [-2.006, 10.03, -4.14], [-10.03, 14.041, -4.14], [2.006, 6.018, -4.14], [-4.012, 10.03, -2.588], [-8.024, 10.03, -2.588], [0.0, 6.018, -2.588], [-4.012, 6.018, -2.588], [-8.024, 14.041, -2.588], [0.0, 2.006, -2.588], [-4.012, 12.035, -1.294], [-8.024, 12.035, -1.294], [0.0, 8.024, -1.294], [-4.012, 8.024, -1.294], [0.0, 0.0, -1.294], [0.0, 4.012, -1.294], [-6.018, 12.035, 0.0], [-10.03, 12.035, 0.0], [-2.006, 8.024, 0.0], [-6.018, 8.024, 0.0], [2.006, 4.012, 0.0], [-2.006, 4.012, 0.0], [-6.018, 10.03, 1.552], [-6.018, 14.041, 1.552], [-2.006, 6.018, 1.552], [-2.006, 10.03, 1.552], [-10.03, 14.041, 1.552], [2.006, 6.018, 1.552], [-4.012, 10.03, 3.104], [-8.024, 10.03, 3.104], [0.0, 6.018, 3.104], [-4.012, 6.018, 3.104], [-8.024, 14.041, 3.104], [0.0, 2.006, 3.104], [-4.012, 12.035, 4.398], [-8.024, 12.035, 4.398], [0.0, 8.024, 4.398], [-4.012, 8.024, 4.398], [0.0, 0.0, 4.398], [0.0, 4.012, 4.398], [-6.005, 11.973, 5.662], [-10.025, 12.132, 5.63], [-2.027, 8.062, 5.781], [-6.018, 7.919, 5.68], [2.01, 4.1, 5.682], [-2.017, 3.96, 5.734], [-9.95, 10.077, 7.031], [1.896, 2.1, 7.21], [-5.921, 9.915, 7.18], [-1.843, 5.999, 7.274], [-1.963, 1.989, 7.44], [-2.078, 10.072, 7.458], [-7.958, 14.034, 8.473], [-8.014, 10.05, 8.63], [-3.987, 5.8, 8.867], [0.126, 2.303, 8.997], [-4.236, 10.024, 9.038], [-0.162, 4.868, 9.275], [-7.666, 12.086, 9.744], [-3.569, 7.967, 9.911], [-7.55, 15.001, 10.446], [-3.956, 3.999, 10.589], [-8.627, 9.198, 10.647], [1.991, 5.116, 10.838], [-5.058, 11.013, 11.084], [0.487, 1.342, 11.198], [-1.626, 3.369, 11.366], [-4.467, 6.263, 11.424], [-9.412, 11.252, 11.4], [-6.499, 8.472, 11.464], [-2.948, 10.16, 11.714], [-2.135, 7.995, 11.928], [-7.153, 13.046, 11.938], [0.027, 5.825, 11.891], [2.757, 3.299, 11.997], [-2.333, 5.553, 12.486], [-7.146, 10.607, 12.487], [0.348, 3.351, 12.656], [-9.59, 13.119, 12.782], [-4.575, 8.148, 12.814], [-0.073, 0.695, 13.558], [-2.545, 2.988, 13.528], [-4.888, 5.438, 13.641], [-7.212, 7.97, 13.661], [-9.856, 10.259, 13.62], [-0.983, 6.913, 14.384], [-3.329, 9.542, 14.238], [-5.667, 11.749, 14.216], [-8.247, 14.264, 14.467], [1.437, 4.596, 14.368], [-2.937, 4.91, 14.818], [-5.263, 7.452, 15.038], [-7.838, 9.927, 14.787], [-10.228, 12.243, 14.929], [-0.582, 2.602, 14.881], [-2.824, 7.52, 15.706], [-5.239, 9.946, 15.716], [-7.601, 12.334, 15.66], [1.919, 2.741, 15.829], [-0.448, 5.074, 15.753], [-0.199, 7.702, 16.562], [-2.588, 10.207, 16.637], [-4.99, 12.593, 16.484], [-7.478, 14.981, 16.685], [2.209, 5.373, 16.602], [-4.031, 6.219, 17.42], [-6.56, 8.747, 17.376], [-8.905, 11.077, 17.378], [0.684, 1.48, 17.488], [-1.72, 3.829, 17.403], [-2.073, 8.28, 17.903], [-4.532, 10.726, 17.907], [-6.85, 13.036, 17.887], [2.664, 3.528, 18.025], [0.311, 5.824, 17.97], [-2.173, 5.735, 18.781], [-4.642, 8.146, 18.683], [-7.041, 10.596, 18.77], [-9.421, 12.96, 18.755], [0.168, 3.365, 18.832], [-4.821, 5.497, 19.63], [-7.287, 7.96, 19.614], [-9.668, 10.319, 19.584], [-0.032, 0.726, 19.752], [-2.455, 3.103, 19.637], [-0.913, 7.018, 20.423], [-3.404, 9.406, 20.416], [-5.771, 11.843, 20.423], [-8.135, 14.19, 20.43], [1.396, 4.627, 20.545], [-2.906, 5.011, 21.021], [-5.401, 7.393, 20.922], [-7.798, 9.862, 21.001], [-10.115, 12.168, 21.024], [-0.623, 2.64, 21.059], [-2.845, 7.525, 21.741], [-5.289, 9.917, 21.76], [-7.646, 12.314, 21.847], [1.991, 2.697, 21.782], [-0.454, 5.174, 21.897], [-0.197, 7.795, 22.644], [-2.642, 10.154, 22.625], [-5.016, 12.553, 22.643], [-7.386, 14.938, 22.668], [2.148, 5.364, 22.773], [-4.125, 6.258, 23.457], [-6.552, 8.654, 23.468], [-8.86, 11.018, 23.63], [0.7, 1.455, 23.496], [-1.692, 3.986, 23.642]]}, "structure_relaxed_in_r2scan": {"lattice_angstrom": [[4.012, 4.012, 0.0], [-12.035, 12.035, 0.0], [-6.103, 2.906, 39.644]], "species": ["Ir", "Ir", "Ir", "Ir", "Ir", "Si", "Si", "Si", "Si", "Si", "Si", "Si", "Si", "Si", "Si", "Ir", "Ir", "Ir", "Ir", "Ir", "Ir", "Ir", "Ir", "Ir", "Ir", "P", "P", "P", "P", "P", "P", "P", "In", "In", "In", "In", "In", "In", "P", "P", "P", "P", "P", "P", "Al", "Al", "Al", "Al", "Al", "Al", "P", "P", "P", "P", "P", "P", "In", "In", "In", "In", "In", "In", "P", "P", "P", "P", "P", "P", "Al", "Al", "Al", "Al", "Al", "Al", "P", "P", "P", "P", "P", "P", "In", "In", "In", "In", "In", "In", "P", "P", "P", "P", "P", "P", "Al", "Al", "Al", "Al", "Al", "Al", "P", "P", "P", "P", "P", "P", "In", "In", "In", "In", "In", "In", "P", "P", "P", "P", "P", "In", "Al", "Al", "Si", "Al", "Si", "P", "Ir", "Ir", "Ir", "Ir", "Ir", "Ir", "Si", "Ir", "Ir", "Ir", "Ir", "Si", "Si", "Si", "Si", "Si", "Si", "Si", "Si", "Si", "Si", "Ir", "Ir", "Ir", "Ir", "Ir", "Ir", "Ir", "Ir", "Ir", "Ir", "Si", "Si", "Si", "Si", "Si", "Si", "Si", "Si", "Si", "Si", "Ir", "Ir", "Ir", "Ir", "Ir", "Ir", "Ir", "Ir", "Ir", "Ir", "Si", "Si", "Si", "Si", "Si", "Si", "Si", "Si", "Si", "Si", "Ir", "Ir", "Ir", "Ir", "Ir", "Ir", "Ir", "Ir", "Ir", "Ir", "Si", "Si", "Si", "Si", "Si", "Si", "Si", "Si", "Si", "Si", "Ir", "Ir", "Ir", "Ir", "Ir"], "cartesian_positions_angstrom": [[-0.052, 1.289, -15.743], [-4.754, 6.142, -15.637], [-7.227, 8.588, -15.703], [-2.458, 3.712, -15.692], [-9.722, 11.074, -15.656], [-3.171, 10.152, -14.961], [1.529, 5.274, -14.914], [-0.794, 7.623, -14.87], [-5.673, 12.521, -14.908], [-8.192, 14.998, -14.807], [1.142, 2.584, -14.124], [-6.105, 9.717, -13.991], [-8.42, 12.304, -13.975], [-1.213, 4.857, -14.047], [-3.394, 7.382, -13.882], [-5.76, 7.353, -13.206], [-8.521, 9.891, -13.266], [-1.164, 2.402, -13.276], [-3.761, 5.029, -13.101], [-10.982, 12.266, -13.116], [0.823, 4.511, -12.765], [-6.162, 11.602, -12.536], [-3.99, 9.652, -12.824], [-1.24, 6.707, -12.597], [-9.177, 14.441, -12.524], [-3.848, 11.954, -12.191], [1.05, 7.145, -12.0], [-1.866, 8.917, -12.039], [-9.573, 11.184, -11.67], [3.079, 4.626, -11.807], [-7.92, 12.748, -11.573], [-6.093, 7.999, -10.958], [-2.085, 5.891, -10.224], [1.88, 2.153, -10.04], [-6.047, 10.363, -10.049], [1.909, 6.084, -9.782], [-6.148, 13.851, -9.593], [-6.05, 5.853, -9.626], [-0.019, 2.058, -8.322], [-0.157, 5.948, -8.32], [-7.99, 10.014, -8.297], [-4.148, 9.991, -8.279], [-3.901, 5.925, -8.334], [-8.228, 14.047, -8.22], [-4.04, 7.961, -7.021], [-0.003, 7.948, -7.011], [-0.039, 0.024, -6.987], [-8.088, 12.015, -6.964], [-8.006, 7.991, -6.995], [-0.023, 4.034, -6.968], [-6.034, 12.039, -5.717], [-10.08, 12.033, -5.683], [-2.022, 8.024, -5.719], [-6.02, 8.002, -5.689], [1.985, 4.023, -5.686], [-2.026, 3.991, -5.685], [-6.018, 10.03, -4.14], [-6.018, 14.041, -4.14], [-2.006, 6.018, -4.14], [-2.006, 10.03, -4.14], [-10.03, 14.041, -4.14], [2.006, 6.018, -4.14], [-4.012, 10.03, -2.588], [-8.024, 10.03, -2.588], [0.0, 6.018, -2.588], [-4.012, 6.018, -2.588], [-8.024, 14.041, -2.588], [0.0, 2.006, -2.588], [-4.012, 12.035, -1.294], [-8.024, 12.035, -1.294], [0.0, 8.024, -1.294], [-4.012, 8.024, -1.294], [0.0, 0.0, -1.294], [0.0, 4.012, -1.294], [-6.018, 12.035, 0.0], [-10.03, 12.035, 0.0], [-2.006, 8.024, 0.0], [-6.018, 8.024, 0.0], [2.006, 4.012, 0.0], [-2.006, 4.012, 0.0], [-6.018, 10.03, 1.552], [-6.018, 14.041, 1.552], [-2.006, 6.018, 1.552], [-2.006, 10.03, 1.552], [-10.03, 14.041, 1.552], [2.006, 6.018, 1.552], [-4.012, 10.03, 3.104], [-8.024, 10.03, 3.104], [0.0, 6.018, 3.104], [-4.012, 6.018, 3.104], [-8.024, 14.041, 3.104], [0.0, 2.006, 3.104], [-4.012, 12.035, 4.398], [-8.024, 12.035, 4.398], [0.0, 8.024, 4.398], [-4.012, 8.024, 4.398], [0.0, 0.0, 4.398], [0.0, 4.012, 4.398], [-6.015, 11.978, 5.684], [-10.03, 12.146, 5.641], [-2.033, 8.065, 5.781], [-6.032, 7.94, 5.71], [2.007, 4.119, 5.662], [-2.015, 3.95, 5.733], [-9.984, 10.089, 7.042], [1.83, 2.138, 7.188], [-5.989, 9.936, 7.236], [-1.958, 5.988, 7.263], [-1.911, 1.974, 7.449], [-2.122, 10.066, 7.471], [-8.024, 14.131, 8.444], [-8.102, 10.113, 8.709], [-4.025, 5.805, 8.889], [0.103, 2.367, 9.031], [-4.265, 10.006, 9.069], [-0.125, 4.987, 9.204], [-7.699, 12.205, 9.704], [-3.557, 7.968, 9.94], [-7.58, 15.054, 10.433], [-3.927, 4.008, 10.59], [-8.635, 9.167, 10.731], [1.998, 5.067, 10.748], [-4.983, 10.958, 11.171], [0.556, 1.344, 11.195], [-1.58, 3.322, 11.262], [-4.425, 6.264, 11.454], [-9.398, 11.292, 11.331], [-6.479, 8.471, 11.49], [-2.883, 10.14, 11.779], [-2.088, 7.965, 11.928], [-7.095, 13.084, 11.886], [0.05, 5.799, 11.832], [2.768, 3.311, 12.005], [-2.278, 5.549, 12.49], [-7.144, 10.651, 12.462], [0.344, 3.358, 12.646], [-9.562, 13.114, 12.768], [-4.537, 8.15, 12.812], [-0.081, 0.697, 13.531], [-2.47, 2.978, 13.424], [-4.834, 5.359, 13.646], [-7.152, 7.993, 13.697], [-9.842, 10.346, 13.577], [-0.844, 6.863, 14.325], [-3.292, 9.545, 14.242], [-5.605, 11.761, 14.158], [-8.186, 14.266, 14.423], [1.412, 4.718, 14.319], [-2.825, 4.856, 14.789], [-5.192, 7.421, 15.03], [-7.829, 9.986, 14.741], [-10.236, 12.334, 14.935], [-0.498, 2.626, 14.911], [-2.747, 7.486, 15.65], [-5.247, 9.945, 15.667], [-7.58, 12.341, 15.634], [1.957, 2.769, 15.789], [-0.462, 5.054, 15.784], [-0.162, 7.679, 16.505], [-2.563, 10.203, 16.632], [-4.976, 12.597, 16.393], [-7.439, 14.974, 16.633], [2.255, 5.372, 16.588], [-3.98, 6.135, 17.325], [-6.623, 8.77, 17.284], [-8.887, 11.028, 17.309], [0.753, 1.454, 17.48], [-1.758, 3.808, 17.381], [-2.058, 8.232, 17.859], [-4.579, 10.734, 17.877], [-6.819, 12.982, 17.858], [2.698, 3.514, 17.988], [0.308, 5.772, 17.958], [-2.151, 5.739, 18.76], [-4.64, 8.113, 18.581], [-7.012, 10.614, 18.749], [-9.354, 12.949, 18.722], [0.185, 3.335, 18.782], [-4.787, 5.473, 19.536], [-7.277, 7.971, 19.557], [-9.635, 10.319, 19.509], [0.019, 0.732, 19.72], [-2.45, 3.081, 19.586], [-0.89, 7.046, 20.355], [-3.388, 9.408, 20.312], [-5.744, 11.909, 20.375], [-8.028, 14.186, 20.366], [1.458, 4.621, 20.452], [-2.851, 5.005, 20.995], [-5.366, 7.361, 20.812], [-7.756, 9.911, 20.968], [-10.027, 12.164, 21.001], [-0.612, 2.704, 21.049], [-2.877, 7.513, 21.659], [-5.278, 9.907, 21.661], [-7.616, 12.321, 21.841], [2.005, 2.649, 21.693], [-0.442, 5.142, 21.793], [-0.223, 7.788, 22.557], [-2.635, 10.134, 22.506], [-4.979, 12.572, 22.586], [-7.36, 14.952, 22.632], [2.145, 5.384, 22.648], [-4.186, 6.243, 23.362], [-6.484, 8.553, 23.358], [-8.852, 11.036, 23.544], [0.748, 1.426, 23.449], [-1.73, 3.94, 23.589]]}}], "notes_on_the_results": {"notes": ["in cells 1 and 2 the two interfaces together are rich in the semiconductor's anions, as the search could choose among a face's endings and add atoms; a real contact with fewer to draw on could have another barrier", "the search could add or remove atoms at the chemical potentials given, as if from a reservoir, and the interface energy includes what that gained; had the two crystals been their only source, with pure elements left over or the alloy's proportions shifted, the same cells would give 1.72 J/m², or less if those elements reacted in turn", "the learned potential has this contact's own cell up to 5% from r²SCAN's, so its choice of cells, and the strain energy that the interface energy rests on, are less sure", "along (001) this ordered alloy is a stack of pure planes, and the search tried only three of each face's four endings, so which parent compound's layer meets the contact, and a surplus of up to a plane, may come from that limit or from only a slight preference"]}, "run_times": ["structure search with the learned potential PET-MAD, 4 runs (159 to 208 atoms): 1,012 to 1,096 s each on 16 vCPUs (AMD EPYC).", "r²SCAN relaxation in our DFT code, 3 runs (159 to 208 atoms): 186 to 568 s each on 16 vCPUs (AMD EPYC).", "r²SCAN single point in our DFT code (161 atoms): 700 s on 16 vCPUs (AMD EPYC).", "r²SCAN single point in our DFT code (159 atoms): 183 s on 16 vCPUs (AMD EPYC).", "r²SCAN single point in our DFT code (208 atoms): 322 s on 60 vCPUs (Intel Xeon)."]}